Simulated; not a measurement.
{"formula": "TiV3Mo4", "space_group": "P4/mmm", "property": "orbital make-up of the electronic states", "method": {"name": "r²SCAN, with Löwdin's projections of the states", "program": "our DFT code", "known_error": "In our tests on 61 crystals, our DFT code and VASP agreed within 0.05 eV on a centre and 1 point on a share nine times in ten, but another choice of orbitals often changes a share by 10 to 60% of itself, and typically moves a centre by 0.1 eV, or by 0.3 for an early metal's d and 0.7 for a metal's p."}, "notes": ["Our DFT code projects the states on free atoms' orbitals, made orthogonal by Löwdin's method, and our own script averages over energy, so counts and shares are approximate.", "A shell's centre is the mean energy of the middle 80% of its filled states, over all its element's atoms, and its marks are the means around their 10% and 90% points. Its count includes its share of the bonds, so a formally empty shell has one too.", "Energies are from the Fermi level, and states are counted down to −17 eV. A shell may have gaps between its marks, so its centre is a mean and needn't be a level. Weight in a distant band can pull a mark far out, and the centre too.", "Densities of states are of both spins, and are converged to about 5%, except beside narrow peaks and in dips. Those at the Fermi level are averaged over about 0.1 eV, so beside a steep edge they take in its tail.", "The rest of the states lies in shells that aren't named, such as most elements' outer s, or in no orbital, as between the atoms. Most metals' empty p shells aren't projected on, so their neighbours' counts and shares take in part of that weight."], "values": {"filled_shells": {"Ti 3d": {"electrons_per_atom": 2.9, "centre_eV": -1.54, "lower_mark_eV": -3.4, "upper_mark_eV": -0.2}, "V 3d": {"electrons_per_atom": 3.9, "centre_eV": -1.53, "lower_mark_eV": -3.3, "upper_mark_eV": -0.3}, "Mo 4d": {"electrons_per_atom": 5.4, "centre_eV": -2.01, "lower_mark_eV": -3.6, "upper_mark_eV": -0.4}}, "states_at_the_fermi_level_per_eV_per_atom": 1.05, "mean_states_per_eV_per_atom_in_ranges_from_the_fermi_level": {"−1.5 to 0 eV": 1.41, "−0.3 to 0 eV": 1.39, "0 to 0.3 eV": 0.73, "0 to 1.5 eV": 0.56}, "shares_at_the_fermi_level_percent": {"Mo 4d": 39, "V 3d": 32, "Ti 3d": 13, "the rest": 16}, "states_at_the_fermi_level_per_eV_per_atom_of_its_element": {"Ti 3d": 1.11, "V 3d": 0.89, "Mo 4d": 0.82}}, "structure": {"cell": {"a": 4.347, "c": 6.18}, "sites": [["Ti", "1a", 0, 0, 0], ["V", "1b", 0, 0, 0.5], ["V", "1c", 0.5, 0.5, 0], ["V", "1d", 0.5, 0.5, 0.5], ["Mo", "4i", 0, 0.5, 0.2546]], "relaxed_in": "r²SCAN", "starting_structure": "a calculated one from the Alexandria database"}, "ground_state": {"method": "r²SCAN", "program": "our DFT code", "energy_above_hull_meV_per_atom": 40, "magnetic_order": "none"}, "notes_on_the_results": {"notes": ["Within 1.5 eV of the Fermi level the density of states, per eV and atom and averaged over about 0.1 eV, is highest (1.78) at −0.45 eV. Within 1.5 eV of the Fermi level it is lowest (0.45) at +0.85 eV."]}, "run_times": {"this_property": ["Our DFT code, r²SCAN single point with density of states (8 atoms, 384 k-points, 2,475-point k-mesh for the density of states): 40 s on 4 vCPUs (AMD EPYC)."]}}